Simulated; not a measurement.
{"formula": "Sr4GaSn", "space_group": "C2/c", "property": "orbital make-up of the electronic states", "method": {"name": "r²SCAN, with Löwdin's projections of the states", "program": "our DFT code", "known_error": "In our tests on 61 crystals, our DFT code and VASP agreed within 0.05 eV on a centre and 1 point on a share nine times in ten, but another choice of orbitals often changes a share by 10 to 60% of itself, and typically moves a centre by 0.1 eV, or by 0.3 for an early metal's d and 0.7 for a metal's p."}, "notes": ["Our DFT code projects the states on free atoms' orbitals, made orthogonal by Löwdin's method, and our own script averages over energy, so counts and shares are approximate.", "A shell's centre is the mean energy of the middle 80% of its filled states, over all its element's atoms, and its marks are the means around their 10% and 90% points. Its count includes its share of the bonds, so a formally empty shell has one too.", "Energies are from the Fermi level, and states are counted down to −17 eV. A shell may have gaps between its marks, so its centre is a mean and needn't be a level. Weight in a distant band can pull a mark far out, and the centre too.", "Densities of states are of both spins, and are converged to about 5%, except beside narrow peaks and in dips. Those at the Fermi level are averaged over about 0.1 eV, so beside a steep edge they take in its tail.", "The rest of the states lies in shells that aren't named, such as most elements' outer s, or in no orbital, as between the atoms. Most metals' empty p shells aren't projected on, so their neighbours' counts and shares take in part of that weight.", "The empty d shell of Sr is projected on for the shares, and not for the counts.", "The d shell of Sr is wide enough to take in part of the neighbours' states, so its weight at the Fermi level can be too high.", "These states are calculated without spin–orbit coupling, which would split Sn 5p."], "structure": {"cell": {"a": 10.466, "b": 15.04, "c": 7.245, "beta": 121.54}, "sites": [["Sr", "8f", 0.1222, 0.1726, 0.0796], ["Sr", "8f", 0.2029, 0.4448, 0.2696], ["Ga", "4e", 0, 0.0105, 0.25], ["Sn", "4e", 0, 0.6394, 0.25]], "relaxed_in": "r²SCAN", "starting_structure": "a calculated one from the Alexandria database"}, "values": {"filled_shells": {"Ga 4s": {"electrons_per_atom": 1.7, "centre_eV": -5.58, "lower_mark_eV": -6.3, "upper_mark_eV": -3.6}, "Ga 4p": {"electrons_per_atom": 3.4, "centre_eV": -0.86, "lower_mark_eV": -2.3, "upper_mark_eV": -0.3}, "Sn 5s": {"electrons_per_atom": 1.7, "centre_eV": -6.88, "lower_mark_eV": -7.1, "upper_mark_eV": -5.6}, "Sn 5p": {"electrons_per_atom": 4.4, "centre_eV": -1.41, "lower_mark_eV": -2.3, "upper_mark_eV": -0.6}}, "states_at_the_fermi_level_per_eV_per_atom": 0.33, "mean_states_per_eV_per_atom_in_ranges_from_the_fermi_level": {"−1.5 to 0 eV": 0.76, "−0.3 to 0 eV": 0.29, "0 to 0.3 eV": 0.76, "0 to 1.5 eV": 0.84}, "shares_at_the_fermi_level_percent": {"Sr 4d": 56, "Ga 4p": 18, "Sn 5p": 6, "Ga 4s": 1, "Sn 5s": 1, "the rest": 17}, "states_at_the_fermi_level_per_eV_per_atom_of_its_element": {"Sr 4d": 0.28, "Ga 4s": 0.025, "Ga 4p": 0.37, "Sn 5s": 0.018, "Sn 5p": 0.12}}, "ground_state": {"method": "r²SCAN", "program": "our DFT code", "energy_above_hull_meV_per_atom": 67, "magnetic_order": "none"}, "notes_on_the_results": {"notes": ["Within 1.5 eV of the Fermi level the density of states, per eV and atom and averaged over about 0.1 eV, is highest (1.31) at +1.45 eV. Within 1.5 eV of the Fermi level it is lowest (0.18) at −0.10 eV."]}, "run_times": {"this_property": ["Our DFT code, r²SCAN single point with density of states, 2 runs (12 atoms, 6×6×6 k-mesh, 10×10×10 k-mesh for the density of states): 95 s to 1.7 min each on 16 vCPUs (AMD EPYC).", "Of these, the runs added for the analysis of the shells (methods run: r²SCAN) used 25 vCPU-minutes.", "Of these, the runs added for the analysis of the Fermi level (methods run: r²SCAN) used 28 vCPU-minutes.", "A calculation may also rest on runs that weren't added for it."]}}